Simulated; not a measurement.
{"material": "amorphous SiO₂/largely crystalline HfO₂ with an oxide layer of 50% Ce and 50% Ge", "family": "dipole layers between amorphous silica and largely crystalline hafnia", "design": {"dopant": "Ge", "codopant": "Ce", "share": 50}, "added_cations_1e14_per_cm2": {"Ce": 3.63, "Ge": 3.63}, "method": "Learned potentials made this structure. NEP89 quenched the two films, and PET-MAD relaxed them, and then, with every mass set to 25 u, melted the middle of the stack at 5000 K, held it at 3200 K for 4.5 ps, cooled it to 1400 K in 9 ps and then to 100 K, and relaxed it. r²SCAN at 500 eV (PAW, Γ point, dipole correction) then relaxed it for up to 12 steps, towards 0.12 eV/Å. Atoms tagged 0 stayed where the potentials put them, and those tagged 2 moved as one body. The undoped stacks' and crystalline oxides' values were calculated beforehand in the DFT code, with the same PAW files. A threshold shift is the vacuum step of a blank, which is the same stack with a layer of HfO₂, less this stack's.", "check_against_measurements": "This method missed its check: for six elements, differences between mean shifts were 0.32 V off, where 0.25 was allowed and predicting no change gives 0.44. That supports a large change's direction, and not its size. The other quantities are unchecked. No measured shift was compared for Ce. No measured shift was compared for Ge.", "limits": "There is no silicon channel, gate metal or fixed charge, and the layer was put at the interface by hand. The potentials have no explicit long-range electrostatics. PET-MAD's energies favour large dipoles more than r²SCAN's do, so it probably exaggerates differences between layers. The slab's free faces can set its gap. The melt's height is fixed by an assumed volume for each oxide, which the added thickness mostly repeats.", "note": "This is one small glass. Its step scatters from glass to glass by 0.6 to 1.2 V, depending on the layer, so only the mean of many is a prediction. A state's shares are as the DFT code divides it among the atoms, and another division would give other shares.", "zero_of_the_shifts": "The blank only adds HfO₂ to HfO₂, which should shift nothing, yet its vacuum step lies 0.26 ± 0.05 V from that of the stack with no layer, for an unknown cause. So the zero of these shifts is unsure by about that much, and those from the blank were mostly more negative than the measured ones.", "threshold_shift_of_all_cells_V": {"mean": -0.392, "standard_error": 0.061, "cells": 122, "mean_from_the_stack_with_no_layer": -0.126}, "r2SCAN": {"vacuum_step_hafnia_less_silica_eV": -1.666, "slab_gap_eV": 1.69, "highest_filled_state_shares": {"Si": 0.01, "O": 0.92, "Hf": 0.02, "Ge": 0.0, "Ce": 0.04}, "lowest_empty_state_shares": {"Si": 0.0, "O": 0.04, "Hf": 0.0, "Ge": 0.0, "Ce": 0.96}, "threshold_shift_V": 0.248, "largest_force_left_eV_per_angstrom": 0.114, "dopants": {"Ce": {"effective_coordination_number": 4.81, "oxygen_bond_angstrom": 2.219, "share_of_its_oxygens_on_Si": 0.28, "share_of_its_oxygens_on_Hf": 0.56}, "Ge": {"effective_coordination_number": 4.66, "oxygen_bond_angstrom": 1.82, "share_of_its_oxygens_on_Si": 0.26, "share_of_its_oxygens_on_Hf": 0.63}}, "Si_O_Si_bridges": 41, "oxygens_on_one_Si": 14, "O_O_bonds": 0}, "structure_from_the_learned_potentials": {"cell_angstrom": [10.5, 10.5, 29.0], "elements": "Si O O Si Si Si Si O O Si Si O Si O O O O O O Si O O Si O O O O Si O Si O Si O O O O O O Si O O O Si O Si O Si Si O Si O Si Si O O Si O O O O O O O Si O Si O O O O O O O O O Hf Hf Hf O O O Hf O Hf O Hf O Hf Hf Hf O O O Hf O O Hf Hf O O Hf Hf O O O Hf O O Hf O O Hf O O O O O Hf Hf O O Hf O O Hf O O Hf Hf O O O O O O O O O O O Hf O O O O Ge O Ce O O Ge Ce Ce O Ge O Ce O O O O Ge O O O O O O", "tags": "000110000011010101110110011001011111011101001111100011011110010010101010121212222212222122112112112121211122111211212122112212222111211211211122111111111111111111111111", "positions_angstrom": [[0.76, 0.581, 5.724], [4.452, 4.374, 7.889], [8.65, 3.185, 6.613], [3.775, 5.34, 11.242], [0.107, 5.578, 9.566], [4.683, 7.5, 6.423], [5.706, 1.906, 5.816], [0.191, 9.733, 6.43], [2.17, 0.05, 5.071], [8.631, 1.666, 6.024], [8.06, 7.14, 10.297], [3.588, 6.579, 10.228], [9.533, 9.768, 7.573], [1.573, 2.045, 16.096], [4.379, 6.017, 5.81], [0.657, 4.766, 10.823], [1.183, 1.844, 6.649], [1.417, 0.613, 10.637], [7.526, 3.652, 10.766], [8.184, 2.177, 11.037], [5.341, 3.475, 5.551], [5.613, 10.102, 9.206], [6.869, 4.817, 11.743], [3.704, 10.429, 7.326], [3.813, 7.754, 7.779], [6.325, 9.969, 11.856], [9.616, 6.826, 9.952], [9.352, 4.511, 7.216], [2.787, 3.875, 5.913], [1.969, 1.005, 14.908], [4.206, 8.718, 5.432], [6.787, 2.514, 13.572], [9.785, 1.981, 10.665], [7.156, 2.45, 15.127], [1.704, 9.085, 12.344], [7.535, 0.998, 10.125], [7.197, 1.58, 5.273], [7.686, 6.22, 11.586], [3.588, 3.381, 8.932], [5.359, 5.24, 11.446], [8.646, 0.603, 7.266], [3.443, 3.934, 10.445], [1.56, 3.396, 6.86], [2.054, 3.38, 8.405], [2.777, 7.391, 9.08], [2.201, 1.762, 13.483], [2.36, 9.806, 11.095], [4.195, 9.421, 15.39], [2.456, 8.845, 9.754], [7.62, 7.162, 7.572], [9.89, 1.242, 5.03], [4.726, 0.668, 8.356], [6.808, 10.052, 10.343], [3.307, 0.274, 15.488], [8.622, 8.436, 7.569], [10.309, 0.392, 10.455], [7.141, 6.677, 9.033], [3.992, 1.832, 9.219], [6.82, 4.13, 13.218], [9.582, 4.357, 8.812], [0.354, 4.46, 6.581], [10.107, 10.108, 9.052], [4.675, 0.869, 5.096], [4.265, 4.461, 6.265], [9.705, 10.081, 11.689], [3.661, 10.243, 5.701], [1.399, 6.44, 8.821], [8.454, 5.859, 6.987], [0.788, 10.4, 14.789], [5.608, 1.663, 7.433], [7.968, 1.895, 12.62], [6.298, 7.531, 6.685], [7.585, 4.95, 19.965], [6.544, 1.552, 23.968], [4.291, 5.611, 17.861], [5.106, 1.551, 22.442], [8.891, 9.94, 16.384], [10.362, 5.046, 22.438], [6.218, 10.3, 22.155], [8.989, 5.045, 23.906], [3.692, 6.806, 21.962], [10.356, 1.55, 22.439], [9.964, 3.579, 18.171], [5.104, 8.552, 22.447], [3.69, 10.304, 21.959], [7.691, 10.299, 23.54], [8.95, 3.291, 21.954], [3.656, 6.842, 19.788], [7.694, 6.799, 23.54], [7.695, 3.296, 23.538], [2.574, 5.568, 15.805], [1.992, 10.097, 18.241], [3.733, 8.556, 23.919], [0.807, 5.108, 18.73], [1.826, 6.82, 18.015], [8.944, 6.801, 21.955], [3.369, 10.066, 19.788], [8.696, 10.411, 19.857], [1.292, 8.551, 23.967], [9.945, 5.577, 15.986], [2.441, 6.801, 23.544], [8.764, 3.291, 19.837], [6.227, 3.299, 22.146], [3.295, 8.042, 15.568], [7.417, 0.183, 17.96], [3.41, 3.48, 19.815], [0.978, 3.298, 22.147], [6.55, 5.047, 23.967], [6.174, 4.903, 18.433], [2.023, 3.532, 18.342], [10.202, 8.273, 16.658], [2.443, 3.298, 23.541], [7.754, 8.201, 16.997], [2.198, 8.36, 20.094], [0.97, 6.8, 22.154], [9.959, 10.199, 18.299], [0.968, 10.302, 22.153], [0.706, 8.54, 18.603], [2.439, 10.302, 23.543], [8.985, 8.551, 23.91], [4.077, 8.055, 18.1], [6.042, 8.834, 18.213], [3.734, 1.551, 23.916], [3.7, 3.297, 21.958], [8.225, 6.968, 19.994], [6.219, 6.802, 22.156], [1.298, 5.048, 23.967], [10.355, 8.551, 22.439], [5.11, 5.048, 22.443], [10.473, 7.325, 13.614], [7.452, 8.849, 19.903], [9.974, 8.573, 20.287], [8.941, 10.301, 21.953], [9.447, 1.498, 16.492], [5.137, 0.216, 18.943], [6.545, 8.55, 23.97], [6.456, 6.876, 18.903], [7.405, 3.019, 18.077], [1.292, 1.554, 23.968], [10.043, 1.603, 20.223], [10.39, 9.292, 13.386], [2.297, 5.257, 20.104], [3.738, 5.05, 23.912], [8.984, 1.546, 23.912], [0.414, 3.953, 13.574], [8.944, 6.816, 16.815], [2.816, 1.537, 19.955], [0.928, 1.599, 18.017], [7.59, 5.418, 16.963], [2.823, 5.195, 12.535], [4.96, 0.121, 12.681], [1.444, 3.162, 12.022], [1.241, 5.901, 14.256], [4.804, 8.546, 20.373], [6.344, 1.564, 18.661], [4.691, 9.388, 13.845], [8.758, 3.45, 16.158], [9.63, 6.646, 18.536], [7.764, 8.74, 10.278], [4.855, 5.074, 20.31], [5.11, 2.932, 18.81], [3.312, 6.803, 16.858], [5.377, 1.758, 13.204], [3.75, 0.071, 11.434], [8.733, 9.628, 14.514], [7.379, 1.58, 20.156], [5.444, 9.454, 16.384], [10.165, 4.858, 20.363]]}, "structure_after_r2SCAN": {"cell_angstrom": [10.5, 10.5, 29.0], "elements": "Si O O Si Si Si Si O O Si Si O Si O O O O O O Si O O Si O O O O Si O Si O Si O O O O O O Si O O O Si O Si O Si Si O Si O Si Si O O Si O O O O O O O Si O Si O O O O O O O O O Hf Hf Hf O O O Hf O Hf O Hf O Hf Hf Hf O O O Hf O O Hf Hf O O Hf Hf O O O Hf O O Hf O O Hf O O O O O Hf Hf O O Hf O O Hf O O Hf Hf O O O O O O O O O O O Hf O O O O Ge O Ce O O Ge Ce Ce O Ge O Ce O O O O Ge O O O O O O", "tags": "000110000011010101110110011001011111011101001111100011011110010010101010121212222212222122112112112121211122111211212122112212222111211211211122111111111111111111111111", "positions_angstrom": [[0.76, 0.581, 5.724], [4.452, 4.374, 7.889], [8.65, 3.185, 6.613], [3.817, 5.326, 11.228], [0.117, 5.585, 9.559], [4.683, 7.5, 6.423], [5.706, 1.906, 5.816], [0.191, 9.733, 6.43], [2.17, 0.05, 5.071], [8.631, 1.666, 6.024], [8.072, 7.144, 10.282], [3.625, 6.564, 10.218], [9.533, 9.768, 7.573], [1.751, 2.08, 16.053], [4.379, 6.017, 5.81], [0.652, 4.792, 10.836], [1.183, 1.844, 6.649], [1.465, 0.608, 10.627], [7.562, 3.649, 10.732], [8.23, 2.176, 10.986], [5.341, 3.475, 5.551], [5.623, 10.106, 9.201], [6.916, 4.808, 11.721], [3.704, 10.429, 7.326], [3.813, 7.754, 7.779], [6.396, 10.013, 11.837], [9.624, 6.836, 9.92], [9.352, 4.511, 7.216], [2.787, 3.875, 5.913], [2.04, 0.984, 14.88], [4.206, 8.718, 5.432], [6.891, 2.518, 13.557], [9.832, 1.976, 10.612], [7.33, 2.463, 15.096], [1.775, 9.133, 12.399], [7.568, 1.005, 10.078], [7.197, 1.58, 5.273], [7.719, 6.22, 11.577], [3.589, 3.377, 8.922], [5.398, 5.198, 11.43], [8.646, 0.603, 7.266], [3.447, 3.932, 10.433], [1.56, 3.396, 6.86], [2.054, 3.38, 8.405], [2.799, 7.388, 9.088], [2.193, 1.691, 13.422], [2.414, 9.821, 11.117], [4.329, 9.426, 15.352], [2.497, 8.83, 9.8], [7.62, 7.162, 7.572], [9.89, 1.242, 5.03], [4.726, 0.668, 8.356], [6.838, 10.064, 10.314], [3.396, 0.252, 15.396], [8.622, 8.436, 7.569], [10.359, 0.386, 10.434], [7.14, 6.673, 9.033], [3.989, 1.83, 9.22], [6.905, 4.132, 13.2], [9.582, 4.357, 8.812], [0.354, 4.46, 6.581], [10.135, 10.103, 9.038], [4.675, 0.869, 5.096], [4.265, 4.461, 6.265], [9.757, 10.087, 11.674], [3.661, 10.243, 5.701], [1.42, 6.441, 8.826], [8.454, 5.859, 6.987], [0.817, 10.407, 14.861], [5.608, 1.663, 7.433], [8.052, 1.904, 12.576], [6.298, 7.531, 6.685], [7.742, 5.006, 19.927], [6.712, 1.617, 23.921], [4.436, 5.629, 17.822], [5.274, 1.616, 22.395], [9.07, 10.013, 16.332], [10.53, 5.111, 22.391], [6.387, 10.364, 22.108], [9.157, 5.11, 23.859], [3.861, 6.871, 21.916], [10.524, 1.615, 22.392], [10.123, 3.65, 18.119], [5.272, 8.617, 22.401], [3.859, 10.369, 21.912], [7.86, 10.364, 23.493], [9.119, 3.355, 21.908], [3.825, 6.898, 19.752], [7.862, 6.863, 23.493], [7.863, 3.36, 23.491], [2.676, 5.603, 15.763], [2.163, 10.168, 18.206], [3.901, 8.621, 23.873], [0.975, 5.161, 18.677], [1.97, 6.874, 17.959], [9.112, 6.865, 21.908], [3.538, 10.133, 19.744], [8.861, 10.467, 19.81], [1.46, 8.616, 23.92], [10.112, 5.629, 15.956], [2.61, 6.865, 23.497], [8.934, 3.362, 19.79], [6.396, 3.364, 22.1], [3.446, 8.049, 15.539], [7.587, 0.251, 17.904], [3.576, 3.544, 19.763], [1.146, 3.363, 22.1], [6.718, 5.112, 23.921], [6.343, 4.966, 18.393], [2.176, 3.576, 18.316], [10.359, 8.32, 16.605], [2.612, 3.363, 23.494], [7.92, 8.274, 16.965], [2.365, 8.421, 20.041], [1.139, 6.865, 22.107], [10.134, 10.257, 18.261], [1.137, 10.366, 22.106], [0.877, 8.612, 18.557], [2.608, 10.366, 23.497], [9.153, 8.615, 23.863], [4.241, 8.076, 18.056], [6.2, 8.879, 18.163], [3.903, 1.616, 23.869], [3.868, 3.362, 21.912], [8.384, 7.024, 19.957], [6.388, 6.866, 22.109], [1.466, 5.113, 23.92], [10.524, 8.616, 22.393], [5.279, 5.113, 22.396], [10.479, 7.37, 13.629], [7.62, 8.908, 19.854], [10.144, 8.635, 20.242], [9.109, 10.366, 21.906], [9.636, 1.566, 16.486], [5.318, 0.274, 18.915], [6.713, 8.614, 23.923], [6.616, 6.928, 18.857], [7.573, 3.089, 18.026], [1.46, 1.619, 23.922], [10.206, 1.669, 20.167], [10.438, 9.318, 13.383], [2.46, 5.322, 20.058], [3.906, 5.114, 23.865], [9.153, 1.61, 23.866], [0.498, 3.97, 13.593], [9.1, 6.88, 16.775], [3.012, 1.601, 19.926], [1.079, 1.653, 17.971], [7.767, 5.481, 16.914], [2.87, 5.196, 12.523], [5.036, 0.138, 12.675], [1.463, 3.157, 11.997], [1.314, 5.935, 14.217], [4.972, 8.606, 20.323], [6.52, 1.626, 18.607], [4.838, 9.369, 13.814], [8.932, 3.518, 16.103], [9.772, 6.701, 18.494], [7.782, 8.743, 10.256], [5.028, 5.138, 20.266], [5.286, 2.99, 18.777], [3.453, 6.811, 16.818], [5.472, 1.765, 13.223], [3.804, 0.092, 11.45], [8.783, 9.714, 14.477], [7.547, 1.645, 20.108], [5.567, 9.514, 16.356], [10.328, 4.922, 20.314]]}, "run_times": ["melt and quench of 2 cells with the learned potential PET-MAD, 64 runs (168 atoms): 2,917 to 5,629 s each on 4 vCPUs (AMD EPYC, Intel Xeon).", "r²SCAN relaxation, 128 runs (168 atoms): 474 to 12,619 s each on 16 vCPUs (AMD EPYC, Intel Xeon).", "HSE06 single point, 4 runs (168 atoms): 518 to 1,249 s each on 16 vCPUs (AMD EPYC, Intel Xeon)."]}